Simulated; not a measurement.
{"step": "SiI2OCH(CH3)2* → SiIOCH(CH3)2* + I*", "face": "Ti₅Si₃(0001)", "about": "Part of a network of reactions for the thermal atomic layer deposition of Ti5Si3 on itself. The slab was cut from the crystal at rev-vdW-DF2's lattice (a = 7.444, c = 5.105 Å), and is 7.7 Å thick, with its lowest 53% of atoms held and Si and Ti outermost. In rev-vdW-DF2 it had the lowest surface energy of 13 endings of 3 low-index faces that aren't polar, each in its smallest cell, at chemical potentials midway between those of the film's equilibria with its two neighbouring solids. It's a magnet in rev-vdW-DF2, with up to 0.3 μB on an atom, and the learned potentials that proposed its structures take no spin. In rev-vdW-DF2's tests of this slab with Cl, CO and an adatom, a finer k-mesh than the energies' moved an energy of adsorption by up to 0.005 eV (0.2%), and more held layers by 0.08 eV (3.8%), where the percentages are of those energies' mean size. The moments lie in the slab's held underside, and the calculated crystal has none. They vary by a few μB a cell with the method and the k-mesh, at little cost in energy. r²SCAN+rVV10 would make the clean slab a stronger magnet, and 10 meV an atom lower than without spin, but that state isn't used.", "method": "Plane-wave PAW DFT in our DFT code. rev-vdW-DF2 made the structures and vibrations, from starts that learned potentials proposed, and r²SCAN+rVV10, optB88-vdW and RPBE are single points on those structures. optB88-vdW is close kin to rev-vdW-DF2, so their agreement shows little, and RPBE has no dispersion, so it binds large fragments too weakly. A star marks what is adsorbed. Each fragment is alone in its cell on a clean face, where a film that grows is crowded and rough. Energies are electronic, with no zero-point energy unless they say so. The slab is Ti54Si36, with its lowest 48 atoms held, in a cell of 1.44 nm² by 25 Å, with a dipole correction. Its k-mesh is 2×2 shifted for structures and 3×3 shifted for energies, which are extrapolated from a Gaussian smearing of 0.2 eV. Each energy had a search for lower electronic states. rev-vdW-DF2's also tested for a magnet, and the other methods have spin only where it found one. Wavenumbers are with the slab held still, so by the reduced mass the stretch of a bond to one of its atoms is too low, by up to about half where that atom is much the lighter. Reactants and products are each at their lowest found, and apart, from runs that aren't among those timed here. Atoms count as bonded within 1.22 times the sum of their covalent radii plus 0.1 Å, and hollows of different stacking aren't told apart.", "search": "The learned potential PET-MAD began 18 scans and 40 guesses with the bonds half made, and refined the lowest, which it also tried at 24 other places. Another learned potential climbed from 32 copies of the lowest tops. A second search began from a low pose of SiI2OCH(CH3)2* that DFT had relaxed, and DFT also tried pulling that apart. DFT tried 4 of the lowest paths, and a lower one may exist. Moves between sites and conformers are taken to be faster than the step. One calculator jumped between all these structures, which is the likely cause of any warning on its trajectory's energy.", "known_errors": ["Against 15 barriers of small molecules on Ru, Rh, Ir and NiAl, derived from measurements (three are those of functionals that match molecular beams, one of them RPBE), the mean absolute error was 0.41 eV (46% of the mean size) in rev-vdW-DF2, 0.50 (55%) in r²SCAN+rVV10, 0.35 (39%) in optB88-vdW and 0.16 (18%) in RPBE. On average rev-vdW-DF2 put the 7 from the gas 0.56 eV (77%) too low, the 5 splittings on the surface 0.29 eV (31%) too low and the 3 recombinations 0.28 eV (22%) too high. In rev-vdW-DF2, 29 differences between them of over 0.2 eV (0.87 on average) were 58% off, and 86% had the right sign. So rev-vdW-DF2 missed our pass mark (0.2 eV and 25%, with differences under 50% off and 85% right in sign). RPBE met it. Trends between faces are barely tested. No measured case had a halogen, a precursor or a large ligand, or was on Mo or a silicide.", "A random 162 steps were searched again on PET-MAD alone, about three times as hard and from another seed. In rev-vdW-DF2 its top was over 0.1 eV lower (about 14% of a typical barrier) in 24, and that much higher in 11. Only 10 of the lower ones were converged saddles that lead to the products, and those were at most 0.5 eV lower.", "As a test of the program alone, VASP made r²SCAN+rVV10 single points on the same structures for 1099 steps of smaller fragments without spin. Its barriers differed from our DFT code's by a mean 0.004 eV (0.6% of their mean size), and by at most 0.03."], "outcome": "The top is a saddle that was converged on DFT's forces, with a negative curvature along its mode. DFT relaxations from its two sides gave the structures before and after it. Those could stop at 0.05 eV/Å, so either may be a shelf and no true minimum.", "top_above_the_reactants_eV": {"rev-vdW-DF2": 0.58, "r²SCAN+rVV10": 0.64, "optB88-vdW": 0.63, "RPBE": 0.53, "range": "0.11 eV, 18% of their mean size (0.06 eV without RPBE)"}, "reaction_energy_eV": {"rev-vdW-DF2": -1.39, "r²SCAN+rVV10": -1.41, "optB88-vdW": -1.38, "RPBE": -1.26, "range": "0.15 eV, 11% of their mean size (0.03 eV without RPBE)", "signs": "agree"}, "rates": {"about": "By transition-state theory, at kT/h over the highest in free energy of the top and the two sides, with no tunnelling, diffusion or count of equivalent paths. Where two fragments meet, a constant is per site, and is to be multiplied by both coverages. The adsorbate's atoms vibrate harmonically on a rigid slab, with imaginary modes and those under 50 cm⁻¹ raised to that, which understates the entropy of what is loosely bound.", "°C": [200, 300, 400], "forward": {"rev-vdW-DF2_zero_point_change_to_the_top_eV": -0.02, "rev-vdW-DF2_prefactor_over_the_top_at_300_°C_per_s": "2.3e+12", "log10_rate_constant_per_s": {"rev-vdW-DF2": [6.4, 7.4, 8.2], "r²SCAN+rVV10": [5.7, 6.9, 7.7], "optB88-vdW": [5.9, 7.0, 7.8], "RPBE": [6.8, 7.8, 8.5], "range": [1.1, 0.9, 0.8], "range_without_RPBE": [0.7, 0.5, 0.5]}}, "backward": {"rev-vdW-DF2_zero_point_change_to_the_top_eV": -0.01, "rev-vdW-DF2_prefactor_over_the_top_at_300_°C_per_s": "3.7e+12", "log10_rate_constant_per_s": {"rev-vdW-DF2": [-8.3, -4.7, -2.1], "r²SCAN+rVV10": [-9.2, -5.4, -2.7], "optB88-vdW": [-8.7, -5.0, -2.4], "RPBE": [-6.5, -3.1, -0.8], "range": [2.7, 2.3, 1.9], "range_without_RPBE": [0.9, 0.7, 0.6]}}}, "in_rev-vdW-DF2": {"apart": {"SiI2OCH(CH3)2*": "O to 1 Ti; Si to 3 Ti; I to 1 Ti (×2)", "SiIOCH(CH3)2*": "O to 1 Ti; Si to 3 Ti; I to 1 Ti", "I*": "I to 3 Ti"}, "along_the_path": {"before": {"eV_against_the_top_on_the_structures_mesh": -0.01, "parting_Si12–I14_Å": 2.82, "bonded": "O to 1 Ti; Si to 2 Si and 3 Ti; I to 1 Ti (×2)"}, "top": {"eV_against_the_top_on_the_structures_mesh": 0.0, "parting_Si12–I14_Å": 3.1, "bonded": "O to 1 Ti; Si to 2 Si and 3 Ti; I to 1 Ti (×2)"}, "after": {"eV_against_the_top_on_the_structures_mesh": -1.2, "parting_Si12–I14_Å": 4.08, "bonded": "O to 1 Ti; Si to 2 Si and 3 Ti; I to 1 Ti; I to 3 Ti"}}, "at_the_top": {"bonds_to_the_slab_Å": {"O11–Ti(s)": [2.17], "Si12–Ti(s)": [2.41, 2.84, 3.14], "Si12–Si(s)": [2.68, 2.69], "I13–Ti(s)": [2.94], "I14–Ti(s)": [2.76]}, "own_bonds_Å": {"C1–C5": 1.52, "C5–C7": 1.52, "C5–O11": 1.47, "O11–Si12": 1.73, "Si12–I13": 2.68, "Si12–I14": 3.1}, "bader_charge_e": -0.95, "bader_charges_e": {"C1": 0.02, "C5": 0.43, "C7": 0.02, "O11": -1.35, "Si12": 0.8, "I13": -0.44, "I14": -0.49}, "work_function_eV": {"clean": 4.54, "with_it": 4.15}, "d_band_centre_of_the_bonded_atoms_when_clean_eV": 1.02, "moment_of_the_cell_μB": {"clean": 2.07, "with_it": 1.85}, "largest_move_of_a_slab_atom_Å": 0.29, "wavenumbers_cm-1": "22i 35 40 48 58 84 87 94 106 137 148 182 215 226 267 340 341 410 442 611 834 891 907 915 1077 1124 1159 1308 1320 1351 1366 1422 1426 1436 1448 2928 2938 2946 2998 3011 3019 3026", "structure_Å": "C1 0.00 0.00 3.63; H2 0.98 0.46 3.43; H3 -0.03 -0.32 4.68; H4 -0.11 -0.89 2.99; C5 -1.12 0.99 3.36; H6 -0.97 1.90 3.95; C7 -2.51 0.42 3.59; H8 -2.62 0.13 4.65; H9 -3.28 1.17 3.35; H10 -2.67 -0.47 2.97; O11 -1.02 1.41 1.95; Si12 -0.89 2.98 1.24; I13 -2.48 4.46 2.80; I14 1.72 3.74 2.73; Ti(s) -1.38 0.46 0.03; Ti(s) -0.88 3.26 -1.15; Ti(s) 1.75 4.18 0.01; Si(s) -3.08 2.38 -0.19; Si(s) 0.95 1.74 -0.29; Ti(s) -3.04 5.06 -0.02"}}, "doubts": ["Some of these results are doubtful; see the notes after them."], "notes_on_the_results": {"doubts": ["SiI2OCH(CH3)2* has no spin in r²SCAN+rVV10, which would make the slab a stronger magnet. Its energy includes rev-vdW-DF2's change with spin less the clean slab's, of -0.01 eV.", "SiI2OCH(CH3)2* had the program's warning on its electronic state: unconfirmed state.", "SiIOCH(CH3)2* has no spin in r²SCAN+rVV10, which would make the slab a stronger magnet. Its energy includes rev-vdW-DF2's change with spin less the clean slab's, of -0.01 eV.", "SiIOCH(CH3)2* had the program's warning on its electronic state: unconfirmed state.", "I* has no spin in r²SCAN+rVV10, which would make the slab a stronger magnet. Its energy includes rev-vdW-DF2's change with spin less the clean slab's, of -0.03 eV.", "I* had the program's warning on its electronic state: unconfirmed state.", "The top has no spin in r²SCAN+rVV10, which would make the slab a stronger magnet. Its energy includes rev-vdW-DF2's change with spin less the clean slab's, of -0.03 eV.", "The top had the program's warning on its electronic state: changed order, unconfirmed state."]}, "run_times": ["a search for a fragment's poses with the learned potential PET-MAD (104 atoms): 1,142 s on 16 vCPUs (AMD EPYC).", "a search for a step's saddles with the learned potential PET-MAD, 2 runs (104 atoms): 537 to 1,366 s each on 16 vCPUs (AMD EPYC, Intel Xeon).", "rev-vdW-DF2 search for a saddle and its ends in our DFT code, with the learned potential PET-MAD choosing the steps, 4 runs (104 atoms): 1,648 to 8,428 s each on 16 vCPUs (AMD EPYC, Intel Xeon).", "rev-vdW-DF2 relaxation of a slab in our DFT code (90 atoms): 360 s on 16 vCPUs (AMD EPYC).", "rev-vdW-DF2 single point on a slab in our DFT code, with a search for lower electronic states, 4 runs (90 to 104 atoms): 38 to 9,352 s each on 16 vCPUs (AMD EPYC, Intel Xeon).", "r²SCAN+rVV10 single point on a slab in our DFT code, with a search for lower electronic states, 2 runs (90 to 104 atoms): 334 to 387 s each on 16 vCPUs (AMD EPYC, Intel Xeon).", "optB88-vdW single point on a slab in our DFT code, with a search for lower electronic states (90 atoms): 889 s on 16 vCPUs (AMD EPYC).", "RPBE single point on a slab in our DFT code, with a search for lower electronic states (90 atoms): 1,175 s on 16 vCPUs (AMD EPYC).", "searches for saddles and their ends with a learned potential, and not DFT (104 atoms): 49 s on one shared H100.", "rev-vdW-DF2 single point on a slab in our DFT code, with a search for lower electronic states (104 atoms): 3,220 s on 32 vCPUs (Intel Xeon).", "optB88-vdW single point on a slab in our DFT code, with a search for lower electronic states (104 atoms): 657 s on 32 vCPUs (AMD EPYC).", "RPBE single point on a slab in our DFT code, with a search for lower electronic states (104 atoms): 828 s on 32 vCPUs (Intel Xeon).", "rev-vdW-DF2 force constants of an adsorbate by finite differences in our DFT code, 3 runs (104 atoms): 980 to 2,582 s each on 16 vCPUs (AMD EPYC, Intel Xeon)."]}